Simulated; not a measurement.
{"formula": "Y8GeSe3S4", "space_group": "R-3m", "property": "electric field gradients and quadrupole couplings", "method": {"name": "r²SCAN", "program": "dft", "known_error": "In our tests on 74 crystals, 83 quadrupole couplings of various elements lay typically 10% from the measured ones, and within 25% four times in five, though small ones can be far off."}, "notes": ["The gradients are for atoms at rest. Vzz is the tensor's principal value of largest size. A coupling is the size of eQVzz/h, for the isotope's tabulated quadrupole moment Q (Stone, IAEA, INDC(NDS)-0833, 2021). A site's number counts its element's sites in the structure's order."], "caution": "Some of these results are doubtful; see the notes after them.", "structure": {"cell": {"a": 8.01, "c": 19.645}, "sites": [["Y", "6c", 0, 0, 0.2425], ["Y", "18h", 0.1613, 0.8387, 0.0868], ["Ge", "3a", 0, 0, 0], ["Se", "9e", 0.5, 0, 0], ["S", "3b", 0, 0, 0.5], ["S", "9d", 0.5, 0, 0.5]], "relaxed_in": "r²SCAN", "starting_structure": "a calculated one from the Alexandria database"}, "values": {"sites": {"Y1": {"Vzz_1e21_V_per_m2": null}, "Y2": {"Vzz_1e21_V_per_m2": -3.55, "asymmetry": 0.11}, "Ge": {"Vzz_1e21_V_per_m2": -0.19, "asymmetry": 0.0, "isotope": "73Ge", "quadrupole_coupling_size_MHz": 0.924, "highest_NQR_line_MHz": 0.154}, "Se": {"Vzz_1e21_V_per_m2": -2.24, "asymmetry": 0.67}, "S1": {"Vzz_1e21_V_per_m2": -0.67, "asymmetry": 0.0, "Vzz_axis": "along c", "isotope": "33S", "quadrupole_coupling_size_MHz": 1.12, "highest_NQR_line_MHz": 0.561}, "S2": {"Vzz_1e21_V_per_m2": -1.02, "asymmetry": 0.21, "Vzz_axis": "at 83° to its shortest bond (to Y)", "isotope": "33S", "quadrupole_coupling_size_MHz": 1.71, "highest_NQR_line_MHz": 0.862}}}, "ground_state": {"method": "r²SCAN", "program": "dft", "energy_above_hull_meV_per_atom": 9, "magnetic_order": "none"}, "notes_on_the_results": {"notes": ["In 10²¹ V/m², Vzz comes out as +0.04 (asymmetry 0.00) at Y1. That isn't given as a value, since it changes much with the k-points.", "At S1, a coarser mesh of k-points changes the gradient by 15%.", "At S2, a coarser mesh of k-points changes the gradient by 6%.", "By Löwdin's projections, S1's p orbital along the axis of Vzz holds 1.61 electrons, and the two across it 1.59 each on average; S2's p orbital along the axis of Vzz holds 1.57 electrons, and the two across it 1.56 each on average. These counts move charge from anions to cations, so they compare only between sites with like neighbours, and to about 0.03 electron. In our tests an imbalance of under 0.2 electron followed the gradient poorly.", "At Y2, Ge and Se, a coarser mesh of k-points may change the gradient by up to a quarter, or by 0.04 × 10²¹ V/m² where it is small."]}, "run_times": {"this_property": ["r²SCAN single point with electric field gradients (16 atoms, 8×8×8 k-mesh): 14 s on 16 vCPUs (AMD EPYC).", "r²SCAN single point with electric field gradients (16 atoms, 6×6×6 k-mesh): 31 s on 4 vCPUs (AMD EPYC).", "r²SCAN single point (16 atoms, 700 k-points): 29 s on 16 vCPUs (AMD EPYC).", "Together these used 14 vCPU-minutes."]}}